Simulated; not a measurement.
{"formula": "V4O7F5", "space_group": "C2", "property": "relaxed structure and formation energy", "method": {"name": "r²SCAN+U (U = 1 eV on V)", "program": "dft", "known_error": "On oxides and halides with a U in our tests, it missed measured formation enthalpies by 0.03 eV per atom and volumes by 1% on average. Its competing phases and elements may have used any of our builds. Put on one zero, their energies agreed within 0.13 meV per atom in nine of ten, but about one magnetic run in fifty ended in another state."}, "notes": ["The hull is built from a list of measured and predicted phases of these elements, in the same method. Most of those were relaxed by a learned potential and then loosely by DFT, which in a few left the potential's cell as it was.", "The energies of the metals with a U, and of O₂, F₂ and Cl₂, each have a shift that is fitted to measured formation enthalpies.", "In our tests on fluorides of Cr and Co, the method favoured the metal's higher valence by about 0.2 eV per metal atom, which bears on the energy above the hull.", "The states at the Fermi level are averaged over about 0.1 eV.", "A label such as V1 counts that element's sites, in the structure's order.", "The formation energy is relative to V's fitted energy, O₂'s fitted energy and F₂'s fitted energy.", "r²SCAN+U can choose the wrong magnetic order, or give one to a crystal that really has none.", "A U can give moments to a compound with one d electron that really has none, as it does the metal SrVO₃, and VO₂, whose ions really pair."], "caution": "Some of these results are doubtful; see the notes after them.", "values": {"formation_energy_eV_per_atom": -2.552, "energy_above_hull_meV_per_atom": 23, "band_gap_eV": 0.0, "states_at_fermi_level_per_eV_per_atom": 0.21, "unenhanced_sommerfeld_coefficient_mJ_per_K2_per_mol_of_atoms": 0.5, "density_g_per_cm3": 3.55, "volume_Å3_per_atom": 12.02, "magnetic_order": "ferromagnetic", "kind_of_order_is_decided_in_this_method": true, "net_moment_μB_per_formula_unit": 1.0, "dimensions_of_bonding": 3, "is_polar": true, "nearest_neighbours_Å": {"V–O": 1.61, "V–F": 1.84}, "neighbours": {"V1": "3 O (1 at 1.61, 1 at 1.78 and 1 at 1.93 Å) and 3 F (1 at 1.84, 1 at 1.88 and 1 at 2.20 Å) [VO₃F₃ octahedron, uneven bonds, angles 79 to 102°]", "V2": "4 O (3 at 1.67 to 1.77 and 1 at 2.07 Å) and 2 F at 2.00 and 2.06 Å [VO₄F₂ octahedron, uneven bonds, angles 80 to 101°]", "O1 and O4": "2 V at 1.75 to 1.78 Å (139 to 155° apart)", "O2 and O3": "2 V (1 at 1.61 to 1.67 and 1 at 1.93 to 2.07 Å) (157 to 159° apart)", "F1 and F2": "2 V at 1.88 to 2.06 Å (151 to 156° apart)", "F3": "2 V at 1.84 and 2.20 Å (146° apart)"}, "shortest_distances_of_other_pairs_Å": {"V–V": 3.33}, "lowest_mixture_of_other_formulas": [{"formula": "V2O3F4", "space_group": "C2/c", "share_of_atoms": 0.422, "formation_energy_eV_per_atom": -2.61, "structure_is_from": "our own calculations"}, {"formula": "V2O5", "space_group": "P4/n", "share_of_atoms": 0.328, "formation_energy_eV_per_atom": -2.296, "structure_is_from": "our own calculations"}, {"formula": "VOF2", "space_group": "Cc", "share_of_atoms": 0.25, "formation_energy_eV_per_atom": -2.88, "structure_is_from": "our own calculations"}], "energy_above_that_mixture_meV_per_atom": 23}, "structure": {"cell": {"a": 9.039, "b": 5.145, "c": 8.659, "beta": 107.29}, "sites": [["V", "4c", 0.1056, 0, 0.8717], ["V", "4c", 0.1529, 0.528, 0.3811], ["O", "2a", 0, 0.1215, 0], ["O", "4c", 0.0028, 0.7521, 0.7916], ["O", "4c", 0.2437, 0.4587, 0.2444], ["O", "4c", 0.2455, 0.3094, 0.5374], ["F", "2b", 0, 0.609, 0.5], ["F", "4c", 0.0099, 0.2434, 0.7102], ["F", "4c", 0.2481, 0.8433, 0.0433]], "relaxed_in": "r²SCAN+U (U = 1 eV on V)", "before_relaxation": {"source": "a calculated one from the Materials Project", "space_group": "C2", "cell": {"a": 9.196, "b": 5.218, "c": 8.778, "beta": 107.23}, "sites": [["V", "4c", 0.1065, 0, 0.8702], ["V", "4c", 0.1518, 0.5371, 0.3808], ["O", "2a", 0, 0.1179, 0], ["O", "4c", 0.0022, 0.7462, 0.7919], ["O", "4c", 0.2471, 0.4592, 0.2448], ["O", "4c", 0.2477, 0.3225, 0.5416], ["F", "2b", 0, 0.615, 0.5], ["F", "4c", 0.0057, 0.2381, 0.7074], ["F", "4c", 0.2485, 0.8441, 0.0442]]}}, "notes_on_the_results": {"notes": ["DFT reaches this structure both by itself and after a learned potential has taken the relaxation's first steps. No distortion of lower symmetry was looked for, except any that an order of spins or orbitals brings, so the crystal may be unstable against one.", "Through its 3 O and 3 F, V1 shares corners with 6 V (V–O/F–V 139 to 159°). Through its 4 O and 2 F, V2 shares corners with 6 V (V–O/F–V 151 to 159°).", "Another structure of this formula, one from the Materials Project in space group P1, lies 12 meV per atom below the crystal. That structure has a formation energy of −2.564 eV per atom and 12.3 Å³ per atom, and is listed with 16 atoms in its primitive cell. On its own mesh of k-points, that structure's gap is 0.8 eV in r²SCAN+U (a full calculation may find another magnetic order, and a gap that differs by about 1 eV).", "The V₂O₅ in the mixture lies 11 meV per atom below a measured form, which is in space group Pmmn (COD 2020756).", "Occupations of the d shells' natural orbitals, out of 1 for each spin, with U = 1 eV on V: V1, majority 0.38, 0.37, 0.32, 0.31, 0.29 and minority 0.36, 0.31, 0.29, 0.27, 0.20; V2, majority 0.57, 0.36, 0.32, 0.30, 0.28 and minority 0.33, 0.30, 0.25, 0.24, 0.18.", "The electrons with a U may settle in several states, and this is the lowest that a search found in this cell.", "It has no gap, as the valence and conduction bands overlap, by at least 0.33 eV.", "The crystal comes out as a metal with its U, which suits insulators: a U favours moments, and an order of charges or orbitals that would open a gap can be missed."]}, "run_times": {"relaxation_and_ground_state": ["The learned potential PET-OMat, first guess at the structure, which DFT may not use (16 atoms): 11 s on 4 vCPUs (AMD EPYC).", "r²SCAN+U single point, 7 runs (16 atoms): from 15 s (63 k-points, spin-polarised) to 38 s (30 k-points, spin-polarised, light settings) on 4 vCPUs, summing to 2.9 min.", "r²SCAN+U single point, 13 runs (spin-polarised): from 12 s (16 atoms, 98 k-points, light settings) to 1.7 min (16 atoms, 500 k-points) on 16 vCPUs, summing to 7.8 min.", "r²SCAN+U search for the lowest filling of the orbitals, 3 runs (16 atoms, 15 k-points, spin-polarised, light settings): 34 to 76 s each on 4 vCPUs (Intel Xeon), summing to 2.8 min.", "r²SCAN+U relaxation, 4 runs (spin-polarised): from 32 s (16 atoms, 75 k-points, 8 steps) to 2.0 min (32 atoms, 98 k-points, 9 steps) on 16 vCPUs (Intel Xeon), summing to 4.0 min.", "r²SCAN+U single point, 8 runs (spin-polarised, light settings): from 24 s (32 atoms, 60 k-points) to 95 s (32 atoms, 48 k-points) on 16 vCPUs, summing to 7.1 min.", "r²SCAN+U single point with band energies, 3 runs (16 atoms, 480 k-points, spin-polarised): from 55 s (bands at 16 k-points) to 83 s (bands at 356 k-points) on 16 vCPUs (Intel Xeon), summing to 3.4 min.", "Together these used 6.3 vCPU-hours."]}}